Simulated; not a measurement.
{"formula": "Sc3BiSb2", "space_group": "Immm", "property": "orbital make-up of the electronic states", "method": {"name": "r²SCAN+rVV10, with Löwdin's projections of the states", "program": "our DFT code", "known_error": "In our tests on 61 crystals, our DFT code and VASP agreed within 0.05 eV on a centre and 1 point on a share nine times in ten, but another choice of orbitals often changes a share by 10 to 60% of itself, and typically moves a centre by 0.1 eV, or by 0.3 for an early metal's d and 0.7 for a metal's p."}, "notes": ["Our DFT code projects the states on free atoms' orbitals, made orthogonal by Löwdin's method, and our own script averages over energy, so counts and shares are approximate.", "A shell's centre is the mean energy of the middle 80% of its filled states, over all its element's atoms, and its marks are the means around their 10% and 90% points. Its count includes its share of the bonds, so a formally empty shell has one too.", "Energies are from the Fermi level, and states are counted down to −17 eV. A shell may have gaps between its marks, so its centre is a mean and needn't be a level. Weight in a distant band can pull a mark far out, and the centre too.", "Densities of states are of both spins, and are converged to about 5%, except beside narrow peaks and in dips. Those at the Fermi level are averaged over about 0.1 eV, so beside a steep edge they take in its tail.", "The rest of the states lies in shells that aren't named, such as most elements' outer s, or in no orbital, as between the atoms. Most metals' empty p shells aren't projected on, so their neighbours' counts and shares take in part of that weight.", "The d shell of Sc is wide enough to take in part of the neighbours' states, so its weight in the filled states and at the Fermi level can be too high.", "These states are calculated without spin–orbit coupling, which would split Bi 6p and Sb 5p."], "values": {"filled_shells": {"Sc 3d": {"electrons_per_atom": 1.8, "centre_eV": -2.18, "lower_mark_eV": null, "upper_mark_eV": -0.9}, "Bi 6s": {"electrons_per_atom": 1.7, "centre_eV": -11.06, "lower_mark_eV": -11.5, "upper_mark_eV": -9.5}, "Bi 6p": {"electrons_per_atom": 4.0, "centre_eV": -2.44, "lower_mark_eV": -4.1, "upper_mark_eV": -1.1}, "Sb 5s": {"electrons_per_atom": 1.6, "centre_eV": -9.44, "lower_mark_eV": -9.9, "upper_mark_eV": -8.1}, "Sb 5p": {"electrons_per_atom": 4.0, "centre_eV": -2.59, "lower_mark_eV": -4.1, "upper_mark_eV": -1.3}}, "states_at_the_fermi_level_per_eV_per_atom": 0.15, "mean_states_per_eV_per_atom_in_ranges_from_the_fermi_level": {"−1.5 to 0 eV": 0.37, "−0.3 to 0 eV": 0.14, "0 to 0.3 eV": 0.17, "0 to 1.5 eV": 0.57}, "shares_at_the_fermi_level_percent": {"Sc 3d": 68, "Sb 5p": 17, "Bi 6p": 10, "the rest": 4}, "states_at_the_fermi_level_per_eV_per_atom_of_its_element": {"Sc 3d": 0.21, "Bi 6s": 0.001, "Bi 6p": 0.092, "Sb 5s": 0.001, "Sb 5p": 0.076}}, "structure": {"cell": {"a": 4.17, "b": 5.902, "c": 12.525}, "sites": [["Sc", "2a", 0, 0, 0], ["Sc", "4i", 0, 0, 0.3293], ["Bi", "2d", 0.5, 0, 0.5], ["Sb", "4j", 0.5, 0, 0.1654]], "relaxed_in": "r²SCAN+rVV10", "starting_structure": "a calculated one from the Alexandria database"}, "ground_state": {"method": "r²SCAN+rVV10", "program": "our DFT code", "energy_above_hull_meV_per_atom": 6, "magnetic_order": "none"}, "notes_on_the_results": {"notes": ["Part of Sc 3d lies far down, among the s bands, which pull its lower mark down to −6.2 eV, so that isn't given as a value.", "Within 1.5 eV of the Fermi level the density of states, per eV and atom and averaged over about 0.1 eV, is highest (1.44) at the upper end of that range. Within 1.5 eV of the Fermi level it is lowest (0.13) at −0.30 eV."]}, "run_times": {"this_property": ["Our DFT code, r²SCAN+rVV10 single point with density of states (6 atoms, 9×9×9 k-mesh, 17×17×17 k-mesh for the density of states): 37 s on 16 vCPUs (AMD EPYC)."]}}